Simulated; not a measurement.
{"formula": "Rb2ScF5", "space_group": "C2/m", "property": "electric field gradients and quadrupole couplings", "method": {"name": "r²SCAN", "program": "dft", "known_error": "In our tests on 74 crystals, 83 quadrupole couplings of various elements lay typically 10% from the measured ones, and within 25% four times in five, though small ones can be far off."}, "notes": ["The gradients are for atoms at rest. Vzz is the tensor's principal value of largest size. A coupling is the size of eQVzz/h, for the isotope's tabulated quadrupole moment Q (Stone, IAEA, INDC(NDS)-0833, 2021). A site's number counts its element's sites in the structure's order.", "The remaining notes are on the crystal's structure and ground state.", "The gap of a halide in r²SCAN is typically 25 to 35% too narrow, by our tests."], "structure": {"cell": {"a": 13.845, "b": 5.989, "c": 7.643, "beta": 119.1}, "sites": [["Rb", "4i", 0.0239, 0, 0.7535], ["Rb", "4i", 0.3331, 0, 0.7268], ["Sc", "4i", 0.3136, 0, 0.2197], ["F", "4e", 0.25, 0.25, 0], ["F", "4i", 0.1616, 0, 0.1941], ["F", "4i", 0.4415, 0, 0.1674], ["F", "8j", 0.1349, 0.2602, 0.5783]], "relaxed_in": "r²SCAN", "starting_structure": "a guess, made by putting other elements into another crystal's structure, and relaxing or resizing it with learned potentials"}, "values": {"sites": {"Rb1": {"Vzz_1e21_V_per_m2": -1.94, "asymmetry": 0.32, "isotope": "87Rb", "quadrupole_coupling_size_MHz": 6.25, "highest_NQR_line_MHz": 3.18}, "Rb2": {"Vzz_1e21_V_per_m2": -2.58, "asymmetry": 0.21, "isotope": "87Rb", "quadrupole_coupling_size_MHz": 8.34, "highest_NQR_line_MHz": 4.2}, "Sc": {"Vzz_1e21_V_per_m2": -1.63, "asymmetry": 0.73, "Vzz_axis": "towards a neighbouring F", "isotope": "45Sc", "quadrupole_coupling_size_MHz": 8.69, "highest_NQR_line_MHz": 1.76}, "F1": {"Vzz_1e21_V_per_m2": 4.71, "asymmetry": 0.45}, "F2": {"Vzz_1e21_V_per_m2": 2.18, "asymmetry": 0.09}, "F3": {"Vzz_1e21_V_per_m2": 2.18, "asymmetry": 0.54}, "F4": {"Vzz_1e21_V_per_m2": 2.07, "asymmetry": 0.56}}}, "ground_state": {"method": "r²SCAN", "program": "dft", "energy_above_hull_meV_per_atom": 0, "magnetic_order": "none"}, "run_times": {"this_property": ["r²SCAN single point with electric field gradients (16 atoms, 135 k-points): 7 s on 16 vCPUs (Intel Xeon)."]}}